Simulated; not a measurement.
{"film": "amorphous In–Zn oxide (In:Zn = 1:3)", "defect": "one added H", "method": "Plane-wave PAW DFT in VASP 6.6.1, with the potentials In_d, Ga_d_GW, Zn, O and H, at 450 eV, in a periodic amorphous cell of about 72 metal atoms, made self-consistent at the one k-point (¼, ¼, ¼). Each run begins with a rough one in PBEsol, which in a charged cell gives a BRMIX warning, as it starts from neutral atoms. Every run is a single point at a structure that r²SCAN relaxed in our DFT code, in a cell that a learned potential had quenched. A defect's structure is a minimum from a search about one site. It needn't be the lowest there, nor its charge the stable one. The cell has one defect for about 100 O, and a uniform background cancels any charge. Its O are matched to the perfect film's by the least movement, which also names any vacant site, and a distance from the defect is from the nearest of that site and its H. r²SCAN and LAK are meta-GGAs, and HSE06 is a screened hybrid. A shift is a core electron's binding energy, as XPS sees it, less its element's mean in the perfect cell. An initial-state shift has no hole, and is that of the depth of r²SCAN's 1s level, for the metals too. A shift with the hole comes from the cost in total energy of taking an electron from one atom's O 1s, In 3d, Ga 2p or Zn 2p shell and out of the cell, while the valence electrons relax, without spin, and the atoms and the other core electrons are held. That cost less the 1s level's depth is set against its mean over eight O, or two atoms of that metal, drawn at random from the perfect cell, and the difference is added to the initial-state shift. A defect's cell is aligned with the perfect one on the levels of the half of the atoms that lie furthest from the defect. The atoms described are any hydroxyl's O, the nearest metal to any H on metal and, where electrons are trapped, the nearby metal or pair of metals whose spheres gain most s electrons in r²SCAN. Beside an H, those must also match the metals that hold the electrons in our DFT code. If that leaves no O or no metal, the most changed one is added, which is that within 4 Å whose 1s level the defect moves most, up or down. In, Ga and Zn count as bonded to O within 2.65, 2.35 and 2.5 Å, and to H within 2.45, 2.2 and 2.25, and H to O within 1.3.", "film's_making": "The film is modelled by 7 cubic, periodic and stoichiometric cells of 153 atoms, with no surface and no hydrogen of their own. A learned potential cooled each from a melt, at 30 K/ps from 1,900 to 700 K, at no pressure. Most compositions were cooled more slowly, but those like this one then tend to crystallise. 3 more of this film's cells were dropped for beginning to crystallise. r²SCAN relaxed the cells to zero pressure, though a cube keeps a shear stress of about 1 GPa, and aged them: it put a vacancy (neutral, and +2) or a proton at each O, or a hydride beside each metal atom, relaxed, undid that and relaxed again, and kept any form that was over 0.04 eV lower with no O–O or metal–metal bond. A wider search can still find lower ones. A sputtered or ALD film isn't made so, and its structure may differ.", "known_errors": "An initial-state shift can have the wrong sign beside a defect: in our first 450 or so defects, r²SCAN's hole added 0.4 to 1.0 eV at a hydroxyl, and took 0.3 to 1.0 eV from a metal with trapped electrons, 0.2 ± 0.1 from a hydride's metal and 0.1 ± 0.2 from an O beside a vacancy. Beside a charged defect that was alone, with no free carriers, the shifts would be roughly 0.2 eV higher for each positive charge and lower for each negative one, which can be 100% of them, and that isn't added. The few drawn atoms leave the zero of the shifts with a hole unsure by about 0.04 eV, or 8% of a shift of 0.5 eV. In five defects' cells, a cutoff of 600 eV or four k-points moved r²SCAN's shifts by at most 0.01 eV, or 2% of their mean size. Between gases, such shifts were within about 5% of those of PySCF with all electrons, though each metal had only two or three gases. No larger cell was tried, and no second code has repeated a film.", "lab_check": "Against hydroxyls' measured O 1s shifts in eight crystalline hydroxides and oxyhydroxides, r²SCAN's were 14% (0.16 eV) off on average, mostly too small, which passes our bar of 25%. LAK's and HSE06's were 12% off. In amorphous InGaZnO₄, ZnGa₂O₄ and ZnAl₂O₄, seven separations of O 1s from a metal's line, less the same in that metal's own oxide, were 92% (0.23 eV) off in r²SCAN, which misses that bar, though the sources themselves scatter by 0.1 to 0.3 eV. The shifts of metal–metal bonds in GaSe and InSe had the right sign and were 33% too small, but are too few for a test. No shift at a vacancy or a hydride was checked.", "series": "XPS shifts: added H atoms in amorphous In–Zn oxide (In:Zn = 1:3)", "cell": {"name": "cell 4, site 120", "atoms_with_no_defect": "In18 Zn54 O81", "side_Å": 12.36, "film's_density_g/cm³": 6.03}, "charge": "−1", "hydrogen_is": "H on metal", "atoms_within_4_Å_of_the_defect_or_described_below,_by_their_numbers_in_this_cell,_xyz_in_Å": "H 153: 0.00 0.00 0.00; Zn 22: -0.36 1.22 -0.98; Zn 71: -1.25 -0.17 1.07; O 114: 2.23 0.23 0.40; O 120: -0.47 -2.09 0.94; O 141: -1.50 -0.13 -2.04; In 6: -1.02 -2.20 -1.13; O 76: 1.10 -1.95 -1.53; O 75: -0.38 0.54 2.63; Zn 56: 1.59 0.57 2.15; O 78: -1.05 2.55 0.31; In 0: 1.78 -2.08 0.51; O 84: 1.28 1.58 -2.01; Zn 49: 1.89 -0.26 -2.40; O 86: -3.06 0.26 0.45; Zn 36: 2.66 1.82 -0.58; O 152: 1.88 -1.45 2.58; In 15: -0.82 2.69 2.47; Zn 30: 0.18 -1.26 3.52; In 4: -3.56 -0.40 -1.58; O 112: -3.14 -2.30 -0.76", "about_this_form": ["This form came from a search for H on metal, which usually isn't the lowest at this charge: in r²SCAN a hydroxyl beside a metal–metal bond is often lower."], "atoms": [{"line": "O 1s of atom 114", "is": "the most changed O within 4 Å", "neighbours_(and_how_many_O_each_metal_has)": "Zn at 1.90 Å (4 O), Zn at 1.92 Å (4 O), Zn at 2.01 Å (4 O), In at 2.36 Å (6 O); H at 2.27 Å", "from_the_defect_Å": 2.27, "in_the_perfect_film": "Zn at 1.89 Å (4 O), Zn at 1.99 Å (4 O), Zn at 2.05 Å (4 O), In at 2.41 Å (6 O)", "moved_from_there_Å": 0.7, "initial-state_shift_in_r²SCAN_eV": -0.24, "of_which_the_change_from_the_perfect_film_eV": -0.39, "shift_with_the_hole_eV": {"r²SCAN": -0.2, "LAK": -0.24, "HSE06": -0.23}}, {"line": "Zn 2p of atom 22", "is": "the nearest metal to an H on metal", "neighbours": "O at 1.97, 1.97 and 2.07 Å; H at 1.61 Å; nearest metal Zn at 2.63 Å", "from_the_defect_Å": 1.61, "in_the_perfect_film": "O at 1.95, 1.98, 2.04 and 2.05 Å; nearest metal Zn at 2.81 Å", "moved_from_there_Å": 0.38, "initial-state_shift_in_r²SCAN_eV": 0.67, "of_which_the_change_from_the_perfect_film_eV": 0.08, "shift_with_the_hole_eV": {"r²SCAN": 0.32, "LAK": 0.31, "HSE06": 0.33}}], "other_atoms_within_4_Å": {"columns": "the atom (and its neighbours), its distance from the defect in Å, its initial-state shift in r²SCAN, and the change in that from the perfect film, in eV", "rows": ["Zn 71 (3 O and 1 H, was 3 O) 1.65 0.69 -0.51", "O 120 (In2Zn2) 2.34 0.13 -0.35", "O 141 (In3Zn) 2.54 0.34 -0.36", "In 6 (6 O) 2.68 0.07 0.13", "O 76 (In3Zn) 2.71 0.13 0.11", "O 75 (InZn3) 2.71 0.14 -0.04", "Zn 56 (4 O) 2.74 -0.09 -0.19", "O 78 (InZn3) 2.78 0.01 -0.15", "In 0 (6 O) 2.79 0.06 0.20", "O 84 (InZn3) 2.86 0.47 0.26", "Zn 49 (4 O) 3.06 0.14 0.02", "O 86 (InZn3) 3.11 0.20 -0.24", "Zn 36 (4 O) 3.27 0.46 0.04", "O 152 (In2Zn2) 3.51 -0.03 -0.08", "In 15 (6 O) 3.74 0.01 -0.01", "Zn 30 (4 O) 3.74 -0.22 0.04", "In 4 (5 O) 3.92 -0.03 -0.22", "O 112 (In3Zn) 3.97 -0.12 0.03"]}, "initial-state_shifts_in_r²SCAN_of_the_cell's_81_O": {"mean_change_from_the_perfect_film_of_the_10_within_4_Å_eV": -0.12, "greatest_eV": {"here": 0.5, "at_the_same_sites_in_the_perfect_film": 0.7}, "number_over_+0.8_eV": {"here": 0, "at_the_same_sites_in_the_perfect_film": 0}}, "rough_addition_to_the_shifts_beside_the_defect_if_it_were_alone,_with_no_background_or_free_carriers,_as_a_point_charge_in_the_film's_calculated_static_permittivity_eV": -0.2, "mean_seconds_for_one_hole_on_16_vCPUs,_with_the_last_two_starting_from_r²SCAN's_orbitals": {"the start in PBEsol": 136, "r²SCAN": 237, "LAK": 386, "HSE06": 1716}, "run_times": ["r²SCAN ground state, with core levels and field gradients, in VASP, 2 runs (153 to 154 atoms): 417 to 439 s each on 16 vCPUs (AMD EPYC).", "single points with a core hole in r²SCAN, then LAK, then HSE06, in VASP, 2 runs (154 atoms): 2,358 to 2,596 s each on 16 vCPUs (AMD EPYC, Intel Xeon).", "LAK ground state, with core levels and field gradients, in VASP (154 atoms): 543 s on 16 vCPUs (AMD EPYC).", "HSE06 ground state, with core levels and field gradients, in VASP (154 atoms): 2,227 s on 16 vCPUs (AMD EPYC)."]}